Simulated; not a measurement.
{"formula": "ScIr2SiB", "space_group": "I4mm", "property": "plasma frequency and Fermi velocity", "method": {"name": "r²SCAN", "program": "The DFT code and BoltzTraP2 26.3.1", "known_error": "In our tests on 28 metals, its plasma frequencies missed the measured ones by 13% in the median and were mostly too high, most of all in the magnets Fe and FeSn, at 1.7 and 2.6 times the measured."}, "notes": ["BoltzTraP2 interpolated the bands from 278 irreducible k-points. The sums over the Fermi surface are at 300 K, without spin–orbit coupling. The plasma frequency is Drude's, unscreened. All electrons are taken to have one mean free path λ, which isn't calculated. Correlations that make electrons heavier are left out."], "values": {"plasma_frequency_eV": 5.38, "rms_fermi_velocity_1e5_m_per_s": 7.73, "resistivity_times_mean_free_path_1e-16_ohm_m2": 13.2, "lowest_plasma_frequency_eV": 4.82, "highest_plasma_frequency_eV": 6.36, "resistivity_times_mean_free_path_along_best_axis_1e-16_ohm_m2": 9.7, "resistivity_times_mean_free_path_along_worst_axis_1e-16_ohm_m2": 16.0}, "structure": {"cell": {"a": 3.92, "c": 8.976}, "sites": [["Sc", "2a", 0, 0, 0], ["Ir", "4b", 0, 0.5, 0.2396], ["Si", "2a", 0, 0, 0.3898], ["B", "2a", 0, 0, 0.6257]], "relaxed_in": "r²SCAN", "starting_structure": "a calculated one from the Open Quantum Materials Database"}, "ground_state": {"method": "r²SCAN", "program": "dft", "energy_above_hull_meV_per_atom": 34, "magnetic_order": "none"}, "notes_on_the_results": {"notes": ["The plasma frequency is 4.82 eV in the ab plane and 6.36 along c, with a root mean square of 5.38. On their own k-mesh, these sums have 0.26 states per eV and atom at the Fermi level.", "The resistivity times λ is 16.0 × 10⁻¹⁶ Ω m² in the ab plane and 9.70 along c, with a harmonic mean of 13.2."]}, "run_times": {"this_property": ["r²SCAN single point with band energies, 3 runs (5 atoms, 600 k-points): from 13 s (bands at 114 k-points) to 18 s (bands at 320 k-points) on 4 vCPUs (AMD EPYC), summing to 47 s.", "BoltzTraP2, band interpolation and Boltzmann transport, 2 runs (5 atoms, 4 bands): 9 s (114 irreducible k-points) and 11 s (278 irreducible k-points) on 4 vCPUs (Intel Xeon).", "Together these used 4.5 vCPU-minutes."]}}